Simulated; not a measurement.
{"formula": "C7H10N6O8", "space_group": "C2/c", "property": "electric field gradients and quadrupole couplings", "method": {"name": "r²SCAN+rVV10", "program": "dft", "known_error": "In our tests on 74 crystals, 83 quadrupole couplings of various elements lay typically 10% from the measured ones, and within 25% four times in five, though small ones can be far off."}, "notes": ["The gradients are for atoms at rest. Vzz is the tensor's principal value of largest size. A coupling is the size of eQVzz/h, for the isotope's tabulated quadrupole moment Q (Stone, IAEA, INDC(NDS)-0833, 2021). A site's number counts its element's sites in the structure's order.", "Our tests had no ²H, and no ¹⁴N in a molecule. Where water or a CH₃, NH₃ or NH₄ group turns, a measured coupling is an average, and can be far smaller.", "The remaining notes are on the crystal's structure and ground state.", "In a crystal of molecules, the gap in r²SCAN+rVV10 was typically 35 to 45% narrower than by G₀W₀ in our tests."], "caution": "Some of these results are doubtful; see the notes after them.", "values": {"sites": {"C1": {"Vzz_1e21_V_per_m2": 2.38, "asymmetry": 0.57}, "C2": {"Vzz_1e21_V_per_m2": -2.49, "asymmetry": 0.93}, "C3": {"Vzz_1e21_V_per_m2": 3.62, "asymmetry": 0.2}, "C4": {"Vzz_1e21_V_per_m2": 3.85, "asymmetry": 0.69}, "H1": {"Vzz_1e21_V_per_m2": 2.41, "asymmetry": 0.21, "isotope": "2H", "quadrupole_coupling_size_MHz": 0.167, "highest_NQR_line_MHz": 0.134}, "H2": {"Vzz_1e21_V_per_m2": 2.41, "asymmetry": 0.26, "isotope": "2H", "quadrupole_coupling_size_MHz": 0.167, "highest_NQR_line_MHz": 0.136}, "H3": {"Vzz_1e21_V_per_m2": 3.0, "asymmetry": 0.16, "isotope": "2H", "quadrupole_coupling_size_MHz": 0.208, "highest_NQR_line_MHz": 0.164}, "H4": {"Vzz_1e21_V_per_m2": 3.15, "asymmetry": 0.18, "isotope": "2H", "quadrupole_coupling_size_MHz": 0.218, "highest_NQR_line_MHz": 0.173}, "H5": {"Vzz_1e21_V_per_m2": 2.24, "asymmetry": 0.1, "isotope": "2H", "quadrupole_coupling_size_MHz": 0.155, "highest_NQR_line_MHz": 0.12}, "O1": {"Vzz_1e21_V_per_m2": -12.4, "asymmetry": 0.46, "isotope": "17O", "quadrupole_coupling_size_MHz": 7.65, "highest_NQR_line_MHz": 2.21}, "O2": {"Vzz_1e21_V_per_m2": -10.9, "asymmetry": 0.74, "isotope": "17O", "quadrupole_coupling_size_MHz": 6.73, "highest_NQR_line_MHz": 1.86}, "O3": {"Vzz_1e21_V_per_m2": 12.0, "asymmetry": 0.13, "isotope": "17O", "quadrupole_coupling_size_MHz": 7.4, "highest_NQR_line_MHz": 2.21}, "O4": {"Vzz_1e21_V_per_m2": -14.8, "asymmetry": 0.08, "isotope": "17O", "quadrupole_coupling_size_MHz": 9.19, "highest_NQR_line_MHz": 2.75}, "N1": {"Vzz_1e21_V_per_m2": -5.08, "asymmetry": 0.89, "Vzz_axis": "at 89° to the line to its nearest atom, an H", "isotope": "14N", "quadrupole_coupling_size_MHz": 2.51, "highest_NQR_line_MHz": 2.44}, "N2": {"Vzz_1e21_V_per_m2": 6.43, "asymmetry": 0.85, "Vzz_axis": "at 31° to its shortest bond (to C)", "isotope": "14N", "quadrupole_coupling_size_MHz": 3.18, "highest_NQR_line_MHz": 3.06}, "N3": {"Vzz_1e21_V_per_m2": -7.3, "asymmetry": 0.46, "Vzz_axis": "at 86° to the line to its nearest atom, an H", "isotope": "14N", "quadrupole_coupling_size_MHz": 3.61, "highest_NQR_line_MHz": 3.12}, "N4": {"Vzz_1e21_V_per_m2": -5.94, "asymmetry": 0.53, "Vzz_axis": "at 89° to the line to its nearest atom, an H", "isotope": "14N", "quadrupole_coupling_size_MHz": 2.93, "highest_NQR_line_MHz": 2.59}}}, "structure": {"cell": {"a": 20.55, "b": 8.388, "c": 6.565, "beta": 107.25}, "sites": [["C", "4e", 0, 0.1609, 0.25], ["C", "8f", 0.0531, 0.4084, 0.3686], ["C", "8f", 0.1607, 0.0948, 0.0641], ["C", "8f", 0.2249, 0.1873, 0.1889], ["H", "8f", 0.0413, 0.0573, 0.8463], ["H", "8f", 0.0978, 0.1807, 0.4466], ["H", "8f", 0.1075, 0.3948, 0.9848], ["H", "8f", 0.1475, 0.425, 0.5853], ["H", "8f", 0.256, 0.3735, 0.354], ["O", "8f", 0.1061, 0.1701, 0.9987], ["O", "8f", 0.1694, 0.0515, 0.5361], ["O", "8f", 0.2117, 0.3151, 0.2829], ["O", "8f", 0.2185, 0.3582, 0.8075], ["N", "4e", 0, 0.0055, 0.25], ["N", "4e", 0, 0.4901, 0.25], ["N", "8f", 0.0535, 0.2441, 0.3732], ["N", "8f", 0.1071, 0.4834, 0.4857]], "relaxed_in": "r²SCAN+rVV10", "starting_structure": "a measured one from the Crystallography Open Database"}, "ground_state": {"method": "r²SCAN+rVV10", "program": "dft", "energy_above_hull_meV_per_atom": 73, "magnetic_order": "none"}, "notes_on_the_results": {"notes": ["By Löwdin's projections, N2's p orbital along the axis of Vzz holds 1.09 electrons, and the two across it 1.47 each on average; N3's p orbital along the axis of Vzz holds 1.57 electrons, and the two across it 1.25 each on average; N4's p orbital along the axis of Vzz holds 1.58 electrons, and the two across it 1.30 each on average. These counts move charge from anions to cations, so they compare only between sites with like neighbours, and to about 0.03 electron. In our tests such counts followed large changes of a gradient, but not always those of about 10%.", "Where the asymmetry is near 1, Vzz's sign and axis say little.", "The remaining notes are on the crystal's structure and ground state.", "Its volume ends 5% smaller than in the measured structure from which it began. The calculation leaves out thermal and zero-point expansion."]}, "run_times": {"this_property": ["r²SCAN+rVV10 single point with electric field gradients (62 atoms, 75 k-points): 13 s on 16 vCPUs (AMD EPYC).", "r²SCAN+rVV10 single point (62 atoms, 75 k-points): 41 s on 16 vCPUs (Intel Xeon).", "Together these used 14 vCPU-minutes."]}}